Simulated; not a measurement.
{"formula": "BiWSbO6", "space_group": "C2", "property": "Mössbauer parameters", "of": {"nucleus": "121Sb"}, "method": {"name": "r²SCAN", "program": "dft", "known_error": "In our tests its isomer shifts missed 16 measured ones by 0.5 mm/s on average, and its quadrupole couplings missed 83 measured ones of various elements, three of them Sb's, by 10% in the median."}, "notes": ["The parameters are for atoms at rest. Velocities are for the γ ray of 37.13 keV. The coupling is eQVzz, for the ground level's tabulated quadrupole moment Q of −543 mb (Stone, IAEA, INDC(NDS)-0833, 2021).", "The isomer shift is against InSb, from the density at the nucleus by a straight line that is fitted to the measured shifts of 16 sites. In our tests that line put InSb itself at +0.47 mm/s, and not at zero. How well it ranks similar crystals hasn't been tested.", "Spin–orbit coupling is left out, which can move the gradients at and beside Bi, W and Sb. In our tests it moved some heavy elements' by next to nothing, and Bi's in Bi₂Se₃ by over half.", "The remaining notes are on the crystal's structure and ground state.", "With spin–orbit coupling a gap in r²SCAN is usually too narrow, so it needn't be nearer the real one than the gap without."], "structure": {"cell": {"a": 16.363, "b": 5.648, "c": 5.505, "beta": 90.09}, "sites": [["Bi", "4c", 0.1756, 0, 0.0138], ["W", "2a", 0, 0.5661, 0], ["W", "2b", 0, 0.07, 0.5], ["Sb", "4c", 0.1727, 0.4658, 0.4877], ["O", "4c", 0.0089, 0.3619, 0.7523], ["O", "4c", 0.0082, 0.8689, 0.7466], ["O", "4c", 0.1128, 0.1397, 0.4663], ["O", "4c", 0.1099, 0.6403, 0.0331], ["O", "4c", 0.2447, 0.3163, 0.239], ["O", "4c", 0.2563, 0.8139, 0.2592]], "relaxed_in": "r²SCAN", "starting_structure": "a calculated one from the Materials Project"}, "values": {"sites": {"Sb": {"isomer_shift_mm_per_s": -5.33, "quadrupole_coupling_mm_per_s": 16.91, "Vzz_1e21_V_per_m2": -38.6, "asymmetry": 0.35, "Vzz_axis": "at 41° to its shortest bond (to O)"}}}, "ground_state": {"method": "r²SCAN", "program": "dft", "energy_above_hull_meV_per_atom": 13, "magnetic_order": "none"}, "notes_on_the_results": {"notes": ["By Löwdin's projections, Sb's valence shell holds 1.75 s and 1.81 p electrons, of which the p orbital along the axis of Vzz holds 0.80 electrons, and the two across it 0.51 each on average. These counts move charge from anions to cations, so they compare only between sites with like neighbours, and to about 0.03 electron. In our tests such counts followed large changes of a gradient, but not always those of about 10%. In a few test crystals an s electron was worth about −19 mm/s of shift, and a p electron +1.", "The remaining notes are on the crystal's structure and ground state.", "Without spin–orbit coupling, a wide gap in r²SCAN of an oxide of Bi is typically within about 10% of the measured edge of absorption."]}, "run_times": {"this_property": ["r²SCAN single point with electric field gradients (18 atoms, 192 k-points): 12 s on 16 vCPUs (AMD EPYC).", "r²SCAN single point (18 atoms, 192 k-points): 27 s on 16 vCPUs (AMD EPYC).", "Together these used 10 vCPU-minutes."]}}